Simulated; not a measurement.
{"formula": "MnCr2S4", "space_group": "Fd-3m", "property": "orbital make-up of the electronic states", "method": {"name": "r²SCAN, with Löwdin's projections of the states", "program": "our DFT code", "known_error": "In our tests on 61 crystals, our DFT code and VASP agreed within 0.05 eV on a centre and 1 point on a share nine times in ten, but another choice of orbitals often changes a share by 10 to 60% of itself, and typically moves a centre by 0.1 eV, or by 0.3 for an early metal's d and 0.7 for a metal's p."}, "notes": ["Our DFT code projects the states on free atoms' orbitals, made orthogonal by Löwdin's method, and our own script averages over energy, so counts and shares are approximate.", "A shell's centre is the mean energy of the middle 80% of its filled states, over all its element's atoms, and its marks are the means around their 10% and 90% points. Its count includes its share of the bonds, so a formally empty shell has one too.", "Energies are from the valence-band top, and states are counted down to −12 eV, or −17 for Cr 3d and S 3p. A shell may have gaps between its marks, so its centre is a mean and needn't be a level. Weight in a distant band can pull a mark far out, and the centre too.", "The shares of the highest filled and the lowest empty state are means over any states that are degenerate with them. Those within 0.3 eV can differ, since a flatter band nearby can outweigh that state.", "The rest of the states lies in shells that aren't named, such as most elements' outer s, or in no orbital, as between the atoms. Most metals' empty p shells aren't projected on, so their neighbours' counts and shares take in part of that weight.", "The remaining notes are on the crystal's structure and ground state.", "r²SCAN can choose the wrong magnetic order, or give one to a crystal that really has none."], "caution": "The crystal's structure or ground state is in some doubt; see the notes after the results.", "values": {"filled_shells": {"Mn 3d": {"electrons_per_atom": 5.3, "centre_eV": -2.58, "lower_mark_eV": -4.2, "upper_mark_eV": -0.8}, "Cr 3d": {"electrons_per_atom": 4.7, "centre_eV": -2.01, "lower_mark_eV": -5.2, "upper_mark_eV": -0.6}, "S 3p": {"electrons_per_atom": 4.8, "centre_eV": -2.94, "lower_mark_eV": -4.9, "upper_mark_eV": -0.8}}, "shares_within_0.3_eV_of_the_valence_band_top_percent": {"S 3p": 57, "Cr 3d": 25, "Mn 3d": 14, "the rest": 4}, "shares_within_0.3_eV_of_the_conduction_band_bottom_percent": {"Cr 3d": 52, "S 3p": 23, "Mn 3d": 12, "the rest": 14}, "shares_of_the_highest_filled_state_percent": {"S 3p": 67, "Mn 3d": 24, "Cr 3d": 4, "the rest": 4}, "shares_of_the_lowest_empty_state_percent": {"Cr 3d": 59, "S 3p": 14, "Mn 3d": 9, "the rest": 19}, "other_spins_edge_below_the_valence_band_top_eV": 0.0, "other_spins_edge_above_the_conduction_band_bottom_eV": 0.18, "top_and_bottom_have_opposite_spins": true}, "structure": {"origin_choice": 2, "cell": {"a": 10.105}, "sites": [["Mn", "8a", 0.125, 0.125, 0.125], ["Cr", "16d", 0.5, 0.5, 0.5], ["S", "32e", 0.2612, 0.2612, 0.2612]], "relaxed_in": "r²SCAN", "starting_structure": "a measured one from the Crystallography Open Database"}, "ground_state": {"method": "r²SCAN", "program": "our DFT code", "energy_above_hull_meV_per_atom": 0, "magnetic_order": "ferrimagnetic"}, "notes_on_the_results": {"notes": ["The remaining notes are on the crystal's structure and ground state.", "Without a U, the gap in r²SCAN of a compound with moments on an open d shell can be several times too narrow."]}, "run_times": {"this_property": ["Our DFT code, r²SCAN single point with density of states (14 atoms, 5×5×5 k-mesh, 10×10×10 k-mesh for the density of states, spin-polarised): 39 s on 16 vCPUs (Intel Xeon)."]}}